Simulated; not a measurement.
{"formula": "CdAlSbTe", "space_group": "R3m", "property": "point defect", "of": {"defect": "Pm on Cd's site"}, "method": {"name": "r²SCAN+rVV10 supercell at one k-point, searched from several starting structures in PBEsol, corrected for its size, and set against HSE06's band edges, with the 4f electrons of Pm held in the core, as many as Pm³⁺ has", "program": "VASP 6.6.1, with our DFT code for the band edges and the permittivity, and pydefect 0.10.1 for the correction", "known_error": "This sort of defect wasn't checked systematically, but donors' levels deeper than 0.1 eV were 0.4 eV from measured ones on average, and anion vacancies' 0.6 eV; any level at which the 4f shell of Pm gains or loses an electron is missing, and so is any charge that needs one; formation energies were 0.5 eV off for Schottky and Frenkel pairs, nearly all in halides, and a like calculation of neutral oxygen vacancies was 0.8 eV off."}, "notes": ["Charges from +1 to −3 were calculated, in a supercell of 48 atoms whose images lie 11.8 Å apart. There, at one mean-value k-point, away from Γ, VASP relaxed 24 defect structures with PBEsol, and then, with r²SCAN+rVV10, the best at each charge that the defect held. A relaxation stops, often at its first step in the second functional, once it is predicted to gain under 4 meV more in the first or 8 meV in the second, and that gain is counted. One that runs out of steps may have up to 50 meV left. The size correction (after Kumagai and Oba) uses a static permittivity of 11.0 to 11.6 by axis.", "The 4f electrons of Pm are held in the core, so any band edge, level or trapping that they would bring is left out.", "The remaining notes are on the crystal's structure and ground state.", "The gap in r²SCAN+rVV10 is typically 20 to 30% too narrow, by our tests.", "With spin–orbit coupling a gap in r²SCAN+rVV10 is usually too narrow, so it needn't be nearer the real one than the gap without."], "structure": {"cell": {"a": 4.44, "c": 22.177}, "sites": [["Cd", "3a", 0, 0, 0], ["Al", "3a", 0, 0, 0.4946], ["Sb", "3a", 0, 0, 0.1249], ["Te", "3a", 0, 0, 0.614]], "relaxed_in": "r²SCAN+rVV10", "starting_structure": "a calculated one from the Materials Project"}, "values": {"host_band_gap_eV": 1.78, "stable_charges": [1, -1], "further_charges_may_be_stable": true, "transition_levels": [{"charges": "+1/-1", "above_valence_band_eV": 1.61, "below_conduction_band_eV": 0.17}], "formation_energy_with_fermi_level_at_valence_band_top_eV": {"+1": 1.05, "0": 2.68, "-1": 4.28, "-2": 6.63, "-3": 8.54}, "formation_energy_with_fermi_level_in_mid_gap_eV": 1.94, "growth_for_these_energies": {"favours_the_defect": "most", "chemical_potentials_from_elements_at_0_K_eV": {"Pm": -2.78, "Cd": 0.0}, "in_equilibrium_with": ["the phases into which the crystal would decompose, in its place", "elemental Cd", "solid CdTe from the Materials Project", "solid Pm₂Te₃ (structure by analogy)"]}, "capture_of_a_carrier": {"charge_before": -1, "captures": "hole", "zero_phonon_line_eV": 1.6, "relaxation_energy_eV": 0.58, "mean_phonon_energy_meV": null, "huang_rhys_factor": null, "classical_barrier_to_nonradiative_capture_eV": null, "emission_peak_if_radiative_eV": 1.01, "emission_width_at_300_K_eV": 0.41}}, "ground_state": {"method": "r²SCAN+rVV10", "program": "our DFT code", "energy_above_hull_meV_per_atom": 15, "magnetic_order": "none"}, "notes_on_the_results": {"notes": ["Aligned by the mean electrostatic potential, HSE06's valence-band top lies 0.21 eV below r²SCAN+rVV10's, and its conduction-band bottom 0.08 eV above r²SCAN+rVV10's, whose gap is 1.49 eV with the supercell's settings. These values leave out spin–orbit coupling, which narrows the ground state's gap by 0.23 eV. Unless it is said below, a deep level stays put while those edges move, so its depth changes by that edge's shift.", "The level (+1/−1) takes more than one electron at once, but there the charge 0 lies 0.02 eV higher, so near that a negative U isn't shown.", "At a charge of +1, it has 3 Te at 2.97 Å and 1 Sb at 3.02 Å, where Cd had 1 Sb at 2.77 Å and 3 Te at 2.82 Å. At a charge of −1, it has 3 Te at 2.97 to 3.05 Å, 1 Cd at 3.06 Å and 1 Sb at 3.06 Å, where Cd had 1 Sb at 2.77 Å and 3 Te at 2.82 Å, and lies 0.3 Å off the site, and one Cd atom has moved 1.7 Å towards the defect's site.", "At a charge of −3 it or the atoms near it can rearrange, but the best such structure that was found misses being stable by 0.71 eV where it comes nearest: it has 2 Al at 3.03 to 3.45 Å, 1 Sb at 3.07 Å, 3 Te at 3.07 to 3.15 Å and 1 Cd at 3.17 Å, where Cd had 1 Sb at 2.77 Å and 3 Te at 2.82 Å, and lies 0.6 Å off the site, and one Cd atom has moved 1.5 Å towards the defect's site.", "These energies put the crystal 15 meV per atom above its competing phases of other formulas, which is within the functional's error, so it is taken as level with them, which narrows the chemical potentials' range or fixes them.", "At a charge of −1 the defect can capture a hole from the valence-band top, which frees 1.60 eV. The atoms then rearrange, by 27.2 amu^½ Å in mass-weighted distance, and give 0.58 eV to phonons, so the emission peaks at 1.01 eV. Of that relaxation, 0.04 eV is the correction for the cell's size, mostly for the ions' polarisation beyond it. The motion and its forces are only those within the cell. An atom moves by 1.5 Å or more, so that distance is too long if a like site lies nearer. By the forces that set off that motion, the phonons' mean energy is 11 meV, and so the Huang–Rhys factor is 52. That makes the band 0.19 eV wide at half its height in the cold, and 0.41 eV at 300 K. The two states' parabolas cross 0.44 eV up, which is the classical barrier to capture without light. Any error in HSE06's gap passes into these energies. This capture is at the level (0/−1), 1.60 eV above the valence-band top and 0.18 eV below the conduction-band bottom. That isn't among the levels above, since the state at a charge of 0 misses being stable by 0.02 eV where it comes nearest. In that state, with one unpaired electron and 57% of the atoms' spin on one Pm, it has 3 Te at 2.98 to 3.38 Å, 1 Sb at 3.03 Å and 1 Al at 3.37 Å, where Cd had 1 Sb at 2.77 Å and 3 Te at 2.82 Å, and lies 1.2 Å off the site. One pair of parabolas doesn't describe so long a move, so the phonons' energy, the Huang–Rhys factor and the barrier can't be trusted. This isn't the light of a transition within Pm's own d or f shells, which wasn't calculated. In our tests in GaN, this method's emission peaks were 0.15 to 0.9 eV too low.", "At a charge of −2, where it isn't stable, the last carriers may be the band's own, which only so small a cell holds near the defect. This Pm has its usual valence at a charge of +1, so at −1 the last electrons may be trapped on the host's atoms beside it. Only the nearest neighbours are listed, so longer bonds may be left out."]}, "run_times": {"this_property": ["Our DFT code, r²SCAN single point, 2 runs (4 atoms): 2 s (75 k-points) and 7 s (338 k-points) on 4 vCPUs.", "Our DFT code, r²SCAN single point with band energies, 3 runs (4 atoms): from 3 s (75 k-points, bands at 3 k-points) to 14 s (196 k-points, bands at 4 k-points) on 4 vCPUs (AMD EPYC), summing to 23 s.", "Our DFT code, HSE06 single point with band energies (4 atoms, 75 k-points, bands at 1 k-point): 25 s on 16 vCPUs (AMD EPYC).", "Our DFT code, r²SCAN DFPT Γ-point phonons, permittivity and Born charges with their ground state (4 atoms, 108 k-points, 432-point k-mesh for the density and further k-points of its own for the field's response): 3.5 min on 4 vCPUs (Intel Xeon).", "pydefect, finite-size charge corrections, 32 runs: 1 to 5 s each on 4 vCPUs, summing to 78 s.", "Its runs, timed or not, include those on the perfect crystal, and any on an element, but not those behind its hull of competing phases."]}}